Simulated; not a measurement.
{"formula": "MgMo2O7", "space_group": "P2_1", "property": "electronic permittivity and Born charges", "method": {"name": "HSE06 perturbation theory, with the ions held, on the structure from r²SCAN", "program": "dft", "known_error": "In our tests of HSE06 on 19 crystals without moments, the electronic permittivity was typically 2% from the measured one, and at worst 35% too low."}, "notes": ["The indices and the reflectance, at normal incidence, hold well below the gap and above the vibrations, and the polarisability is by Clausius and Mossotti's relation. A single permittivity is a mean over directions, and the single index and the reflectance follow from the mean electronic permittivity. The principal indices are listed lowest first, and the birefringence is their spread.", "Tensors have x along a and y in the plane of a and b, and a Born tensor is that of the atom at its site's listed position, with a row for each direction of the field. An element's sites are numbered in the structure's order.", "The remaining notes are on the crystal's structure and ground state.", "In a wide-gap oxide of Ti, V, Nb, Ta, Mo or W, the gap in r²SCAN is typically 0 to 15% below the measured edge of absorption, by our tests."], "caution": "Some of these results are doubtful; see the notes after them.", "structure": {"cell": {"a": 6.824, "b": 6.564, "c": 7.281, "beta": 102.82}, "sites": [["Mg", "2a", 0.03, 0, 0.1012], ["Mo", "2a", 0.0915, 0.4927, 0.3444], ["Mo", "2a", 0.4431, 0.4013, 0.7664], ["O", "2a", 0.0199, 0.3087, 0.1625], ["O", "2a", 0.0788, 0.7163, 0.2144], ["O", "2a", 0.0777, 1.0094, 0.5148], ["O", "2a", 0.2562, 0.4794, 0.8806], ["O", "2a", 0.3286, 0.0278, 0.1458], ["O", "2a", 0.342, 0.454, 0.5043], ["O", "2a", 0.4769, 0.1467, 0.7914]], "relaxed_in": "r²SCAN", "starting_structure": "a calculated one from the Alexandria database"}, "values": {"electronic_permittivity": 2.89, "refractive_index": 1.7, "principal_refractive_indices": [1.662, 1.673, 1.759], "birefringence": 0.096, "reflectance_below_the_gap": 0.067, "electronic_polarisability_Å3_per_formula_unit": 14.7, "electronic_permittivity_tensor": [[2.85, 0, 0.15], [0, 2.8, 0], [0.15, 0, 3.01]], "born_charges_e": [{"site": "Mg", "mean": 2.77, "tensor": [[2.9, 0.16, -0.06], [-0.11, 2.53, -0.18], [-0.05, 0.19, 2.87]]}, {"site": "Mo1", "mean": 4.07, "tensor": [[3.61, -0.03, 0.11], [-0.06, 3.88, 0], [0.77, -0.25, 4.71]]}, {"site": "Mo2", "mean": 3.88, "tensor": [[4.1, -0.06, 0.93], [-0.15, 3.46, -0.01], [0.22, -0.11, 4.07]]}, {"site": "O1", "mean": -1.8, "tensor": [[-0.86, -0.09, -0.06], [-0.07, -2.16, -1.31], [-0.13, -0.97, -2.37]]}, {"site": "O2", "mean": -1.61, "tensor": [[-0.85, -0.07, 0.06], [-0.17, -2.34, 1.09], [0.05, 1.03, -1.63]]}, {"site": "O3", "mean": -1.12, "tensor": [[-1.51, -0.14, 0.82], [-0.22, -0.7, 0.04], [0.72, 0.05, -1.14]]}, {"site": "O4", "mean": -1.51, "tensor": [[-2.38, 0.52, 0.63], [0.5, -0.87, -0.32], [0.67, -0.19, -1.28]]}, {"site": "O5", "mean": -1.63, "tensor": [[-2.68, 0.82, -0.7], [0.7, -1.13, 0.35], [-0.49, 0.24, -1.08]]}, {"site": "O6", "mean": -1.96, "tensor": [[-1.78, 0.31, -1.67], [0.32, -0.63, 0.72], [-1.77, 0.63, -3.49]]}, {"site": "O7", "mean": -1.08, "tensor": [[-0.54, 0.33, -0.06], [0.26, -2.05, 0.13], [0.01, 0.24, -0.65]]}]}, "ground_state": {"method": "r²SCAN", "program": "dft", "energy_above_hull_meV_per_atom": 100, "magnetic_order": "none"}, "notes_on_the_results": {"notes": ["The structure's stability wasn't tested in HSE06. In r²SCAN a vibration at Γ is imaginary, at 28i cm⁻¹.", "The remaining notes are on the crystal's structure and ground state.", "The crystal's relaxation moved far from the starting structure.", "Another structure of this formula, a measured one (COD 2106441) in space group P2_1/c, lies 94 meV per atom below the crystal."]}, "run_times": {"this_property": ["HSE06 single point (20 atoms, 12 k-points): 17 s on 16 vCPUs (AMD EPYC).", "HSE06 DFPT permittivity and Born charges with their ground state (20 atoms, 12 k-points, further k-points of its own for the field's response): 61 s on 16 vCPUs (AMD EPYC).", "Together these used 21 vCPU-minutes."]}}